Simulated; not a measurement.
{"formula": "RbCuS", "space_group": "Pnma", "property": "spin–orbit splittings at the band edges", "method": {"name": "r²SCAN with spin–orbit coupling", "program": "dft", "known_error": "In our tests on 11 semiconductors with no atom heavier than tellurium, r²SCAN's split-off energies were typically 5% under the measured ones (in Carrier and Wei, arXiv:cond-mat/0403409), while its gaps are usually too narrow, and its spin splittings have had only one test against measurement (Sakano et al., arXiv:1205.3005)."}, "notes": ["The bands, and so the gap, were made self-consistent with spin–orbit coupling, with no atom moved.", "The crystal has an inversion, which with time reversal keeps every level twofold, so no band's spins are split.", "The remaining notes are on the crystal's structure and ground state.", "r²SCAN+rVV10 puts Cu's and Ag's filled d levels too high, so such a compound's gap is typically 0.6 to 1.1 eV too narrow, and can close."], "caution": "The crystal's structure or ground state is in some doubt; see the notes after the results.", "structure": {"cell": {"a": 11.199, "b": 5.297, "c": 6.427}, "sites": [["Rb", "4c", 0.1579, 0.25, 0.4817], ["Cu", "4a", 0, 0, 0], ["S", "4c", 0.4178, 0.25, 0.718]], "relaxed_in": "r²SCAN+rVV10", "starting_structure": "a calculated one, made by putting other elements into a structure from the Materials Project or the Crystallography Open Database and relaxing it with the learned potential PET-OMat"}, "values": {"r²SCAN_gap_without_the_coupling_eV": 1.93, "r²SCAN_gap_with_the_coupling_eV": 1.93, "valence_top_at": "Γ", "conduction_bottom_at": "Γ", "valence_spin_splitting_meV": 0, "valence_spin_splitting_coefficient_α_eV_Å": 0, "conduction_spin_splitting_meV": 0, "conduction_spin_splitting_coefficient_α_eV_Å": 0}, "ground_state": {"method": "r²SCAN+rVV10", "program": "dft", "energy_above_hull_meV_per_atom": 29, "magnetic_order": "none"}, "notes_on_the_results": {"notes": ["Without the coupling, neither edge is a threefold level that lies clear of the other bands, so no split-off energy is given.", "The remaining notes are on the crystal's structure and ground state.", "The crystal lies 29 meV per atom above another structure of this formula, one from OQMD in space group Cmcm."]}, "run_times": {"this_property": ["r²SCAN single point, 2 runs (12 atoms): 15 s (24 k-points) and 22 s (108 k-points) on 4 vCPUs (Intel Xeon).", "r²SCAN single point with band energies (12 atoms, 24 k-points, bands at 54 k-points): 20 s on 16 vCPUs (Intel Xeon).", "r²SCAN single point with band energies (12 atoms, 24 k-points, bands at 4 k-points): 24 s on 4 vCPUs (Intel Xeon).", "r²SCAN+SOC single point with band energies (12 atoms, 24 k-points, with a search for the band edges over many further k-points): 8 s on 16 vCPUs (AMD EPYC).", "Together these used 12 vCPU-minutes."]}}